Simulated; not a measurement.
{"formula": "LaMnGaO5", "space_group": "Pbam", "property": "dielectric response", "method": {"name": "r²SCAN+U (U = 1.7 eV on Mn) finite displacements for the vibrations and the Born charges, by forces and Berry phases, and HSE06 perturbation theory for the electronic permittivity, at 0 K, in its magnetic order", "program": "dft", "known_error": "In our tests of this method on magnetic insulators in which HSE06 gave a value, most of them with a U, the electronic permittivity was typically 5% from the measured one (12 crystals, whose mean errors reached 10%), and the static one typically 7% (15, many measured at room temperature, whose mean errors reached 21%)."}, "notes": ["Perturbation theory here doesn't take r²SCAN with spin, so the electronic permittivity is HSE06's, on the same structure.", "The indices and the reflectance, at normal incidence, hold well below the gap and above the vibrations, and the polarisability is by Clausius and Mossotti's relation. A single permittivity is a mean over directions, and the single index and the reflectance follow from the mean electronic permittivity. The principal indices are listed lowest first, and the birefringence is their spread.", "Tensors have x along a and y in the plane of a and b, and a Born tensor is that of the atom at its site's listed position, with a row for each direction of the field. An element's sites are numbered in the structure's order.", "The listed frequencies are harmonic, at Γ and transverse, with each degenerate set given once. Stability away from Γ wasn't calculated.", "The remaining notes are on the crystal's structure and ground state.", "In our tests on oxides, the gap in r²SCAN with a U missed measured ones by 0.5 eV on average, and was about as often too wide as too narrow.", "r²SCAN+U can choose the wrong magnetic order, or give one to a crystal that really has none."], "structure": {"cell": {"a": 7.64, "b": 8.685, "c": 5.731}, "sites": [["La", "4g", 0.1416, 0.3288, 0], ["Mn", "4e", 0, 0, 0.2572], ["Ga", "4h", 0.1092, 0.6426, 0.5], ["O", "4f", 0, 0.5, 0.2805], ["O", "4g", 0.1503, 0.0504, 0], ["O", "4h", 0.1551, 0.065, 0.5], ["O", "8i", 0.0955, 0.7957, 0.2545]], "relaxed_in": "r²SCAN+U (U = 1.7 eV on Mn)", "starting_structure": "a guess, made by putting other elements into another crystal's structure, and relaxing or resizing it with learned potentials"}, "values": {"static_permittivity": 14.1, "electronic_permittivity": 4.79, "ionic_permittivity": 9.36, "refractive_index": 2.19, "principal_refractive_indices": [2.05, 2.245, 2.263], "birefringence": 0.213, "reflectance_below_the_gap": 0.139, "electronic_polarisability_Å3_per_formula_unit": 12.7, "static_permittivity_tensor": [[12.4, 0, 0], [0, 15.2, 0], [0, 0, 14.9]], "electronic_permittivity_tensor": [[4.2, 0, 0], [0, 5.04, 0], [0, 0, 5.12]], "born_charges_e": [{"site": "La", "mean": 4.18, "tensor": [[4.6, 0.65, 0], [0.89, 4.34, 0], [0, 0, 3.6]]}, {"site": "Mn", "mean": 3.89, "tensor": [[2.38, -0.63, 0], [-0.53, 3.81, 0], [0, 0, 5.49]]}, {"site": "Ga", "mean": 3.47, "tensor": [[3.09, -0.31, 0], [-0.04, 4.06, 0], [0, 0, 3.28]]}, {"site": "O1", "mean": -2.47, "tensor": [[-1.91, 0.16, 0], [0, -2.83, 0], [0, 0, -2.67]]}, {"site": "O2", "mean": -2.26, "tensor": [[-1.76, -0.08, 0], [-0.07, -2.02, 0], [0, 0, -3.0]]}, {"site": "O3", "mean": -2.22, "tensor": [[-2.49, -0.76, 0], [-0.83, -1.18, 0], [0, 0, -2.98]]}, {"site": "O4", "mean": -2.3, "tensor": [[-1.95, 0.47, -0.01], [0.47, -3.08, 0.15], [0.09, 0.2, -1.86]]}], "infrared_active_frequencies_cm-1": [106, 110, 142, 151, 162, 169, 170, 214, 214, 244, 253, 256, 322, 331, 333, 361, 368, 370, 377, 403, 417, 421, 435, 452, 480, 494, 502, 522, 523, 533, 594, 598, 604, 612, 684, 697], "permittivity_that_each_adds": [0.01, 0.17, 0.45, 0.25, 0.08, 0.32, 0.14, 0.34, 0.0, 0.3, 0.52, 0.75, 0.01, 0.56, 0.07, 0.0, 0.7, 0.05, 0.08, 0.41, 1.31, 0.07, 1.1, 0.83, 0.38, 0.01, 0.04, 0.0, 0.02, 0.0, 0.06, 0.17, 0.03, 0.07, 0.0, 0.03], "other_optical_frequencies_cm-1": [94, 102, 109, 122, 131, 154, 158, 186, 192, 193, 208, 218, 219, 221, 223, 231, 252, 275, 280, 284, 292, 294, 296, 310, 329, 340, 360, 361, 363, 368, 401, 402, 405, 413, 413, 425, 438, 449, 453, 464, 477, 494, 494, 498, 512, 529, 559, 561, 575, 579, 593, 617, 619, 638, 659, 693, 697], "highest_polar_longitudinal_frequency_cm-1": 722}, "ground_state": {"method": "r²SCAN+U", "program": "dft", "energy_above_hull_meV_per_atom": 0, "magnetic_order": "antiferromagnetic"}, "notes_on_the_results": {"notes": ["Of the 9.36 that the ions add to the mean permittivity, 1.31 comes from the vibration at 417 cm⁻¹ (kinetic energy 74% O and 19% Ga), 1.10 from that at 435 cm⁻¹ (75% O and 25% Mn) and 0.83 from that at 452 cm⁻¹ (88% O and 11% Mn). The lowest vibration that adds 0.1 or more is at 110 cm⁻¹ (51% La, 17% Ga, 17% O and 16% Mn), and adds 0.17. The polar vibrations' mean frequency, weighted by what each adds and taken over inverse squares, is 264 cm⁻¹.", "The lowest optical vibration's kinetic energy is 82% La, and the highest one's 97% O.", "The structure's symmetry forbids piezoelectricity.", "For comparison, the crystal was relaxed again and calculated wholly in PBEsol, with a U of 3.9 eV on Mn. Its volume there is 0.8% smaller. Its gap on the k-mesh is then 1.75 eV. That gives a mean electronic permittivity of 5.68 and a static one of 14.9, with the lowest vibration at 92 cm⁻¹. That relaxation, and any run in PBEsol with phonons or Berry phases, count in this record's times, but not in its values."]}, "run_times": {"this_property": ["r²SCAN+U finite-difference Γ-point phonons with their ground state (64 atoms, 24 k-points, spin-polarised): 34 min on 16 vCPUs (AMD EPYC).", "r²SCAN+U single point with Berry-phase polarisation, 29 runs (64 atoms, 48 k-points, spin-polarised): 63 s to 6.2 min each on 16 vCPUs, summing to 71 min.", "HSE06 single point (64 atoms, 8 k-points, spin-polarised): 3.3 min on 16 vCPUs (Intel Xeon).", "HSE06 DFPT permittivity and Born charges with their ground state (64 atoms, 8 k-points, further k-points of its own for the field's response, spin-polarised): 29 min on 32 vCPUs (Intel Xeon).", "PBEsol+U single point, 2 runs (64 atoms, spin-polarised): 25 s (18 k-points) and 27 s (72 k-points) on 16 vCPUs.", "PBEsol+U relaxation (64 atoms, 18 k-points, spin-polarised, 6 steps): 21 s on 16 vCPUs (AMD EPYC).", "PBEsol+U single point with band energies, 3 runs (64 atoms, 72 k-points, spin-polarised): from 41 s (bands at 12 k-points) to 56 s (bands at 47 k-points) on 16 vCPUs, summing to 2.4 min.", "PBEsol+U DFPT Γ-point phonons, permittivity and Born charges with their ground state (64 atoms, 24 k-points, further k-points of its own for the field's response, spin-polarised): 62 min on 16 vCPUs (Intel Xeon).", "Together these used 62 vCPU-hours."]}}